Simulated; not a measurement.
{"formula": "AgPdCl4", "space_group": "P-1", "property": "relaxed structure and formation energy", "method": {"name": "r²SCAN+rVV10", "program": "dft", "known_error": "On layered crystals in our tests, it missed measured formation enthalpies by 0.08 eV per atom and volumes by 1.9% on average. Its competing phases and elements may have used any of our builds. Put on one zero, their energies agreed within 0.13 meV per atom in nine of ten, but about one magnetic run in fifty ended in another state."}, "notes": ["The hull is built from a list of measured and predicted phases of these elements, in the same method. Most of those were relaxed by a learned potential and then loosely by DFT, which in a few left the potential's cell as it was.", "In our tests the cohesive energies of 22 transition metals missed by 0.4 eV per atom on average, and a compound carries its elements' errors in proportion.", "A label such as Pd1 counts that element's sites, in the structure's order.", "The formation energy is relative to fcc Ag, fcc Pd (ferromagnetic in r²SCAN+rVV10, unlike the real metal; the moments lower that metal by about 10 meV per Pd atom) and Cl₂ molecules.", "Our list of phases has no other structure of this formula, so none was compared.", "Its gap is called direct or indirect in the zone of the magnetic cell, which is twice as large as the crystal's primitive cell and folds its bands.", "Without a U, the gap in r²SCAN+rVV10 of a compound with moments on an open d shell can be several times too narrow.", "r²SCAN+rVV10 can choose the wrong magnetic order, or give one to a crystal that really has none."], "caution": "Some of these results are doubtful; see the notes after them.", "structure": {"cell": {"a": 3.873, "b": 7.83, "c": 9.462, "alpha": 79.92, "beta": 83.92, "gamma": 79.96}, "sites": [["Ag", "2i", 0.0877, 0.2661, 0.2457], ["Pd", "1a", 0, 0, 0], ["Pd", "1h", 0.5, 0.5, 0.5], ["Cl", "2i", 0.2611, 0.7193, 0.9648], ["Cl", "2i", 0.1941, 0.4369, 0.7198], ["Cl", "2i", 0.2072, 0.9508, 0.2251], ["Cl", "2i", 0.4448, 0.2261, 0.4541]], "relaxed_in": "r²SCAN+rVV10", "before_relaxation": {"source": "a calculated one from the Alexandria database", "space_group": "P-1", "cell": {"a": 4.366, "b": 8.175, "c": 9.733, "alpha": 84.2, "beta": 85.21, "gamma": 77.47}, "sites": [["Ag", "2i", 0.1068, 0.2686, 0.2483], ["Pd", "1a", 0, 0, 0], ["Pd", "1h", 0.5, 0.5, 0.5], ["Cl", "2i", 0.1913, 0.7184, 0.965], ["Cl", "2i", 0.1921, 0.4466, 0.6978], ["Cl", "2i", 0.2952, 0.9683, 0.1912], ["Cl", "2i", 0.482, 0.2372, 0.4349]]}}, "values": {"formation_energy_eV_per_atom": -0.63, "energy_above_hull_meV_per_atom": 50, "cohesive_energy_eV_per_atom": 2.77, "band_gap_eV": 0.28, "gap_is_direct": false, "least_direct_gap_eV": 0.3, "density_g_per_cm3": 4.26, "volume_Å3_per_atom": 23.11, "magnetic_order": "antiferromagnetic", "kind_of_order_is_decided_in_this_method": true, "net_moment_μB_per_formula_unit": 0.0, "dimensions_of_bonding": 2, "is_polar": false, "nearest_neighbours_Å": {"Pd–Cl": 2.3, "Ag–Cl": 2.45}, "neighbours": {"Ag": "6 Cl (4 at 2.45 to 2.50 and 2 at 3.03 to 3.05 Å) [AgCl₆ octahedron, uneven bonds, angles 73 to 111°]", "Pd1 and Pd2": "4 Cl at 2.30 to 2.32 Å [PdCl₄ square]", "Cl1 and Cl4": "1 Pd at 2.31 to 2.32 Å and 2 Ag (1 at 2.47 to 2.50 and 1 at 3.03 to 3.05 Å)", "Cl2 and Cl3": "1 Pd at 2.30 Å and 1 Ag at 2.45 to 2.47 Å (Pd–Cl–Ag 93 to 100°)"}, "shortest_distances_of_other_pairs_Å": {"Ag–Pd": 3.46, "Ag–Ag": 3.87, "Pd–Pd": 3.87}, "lowest_mixture_of_other_formulas": [{"formula": "Ag2PdCl6", "space_group": "Pnnm", "share_of_atoms": 0.75, "formation_energy_eV_per_atom": -0.67, "structure_is_from": "OQMD"}, {"formula": "PdCl2", "space_group": "P2_1/c", "share_of_atoms": 0.25, "formation_energy_eV_per_atom": -0.712, "structure_is_from": "the Materials Project"}], "energy_above_that_mixture_meV_per_atom": 50}, "notes_on_the_results": {"notes": ["DFT reaches this structure both by itself and after a learned potential has taken the relaxation's first steps. No distortion of lower symmetry was looked for, except any that an order of spins or orbitals brings, so the crystal may be unstable against one.", "The crystal's relaxation moved far from the starting structure.", "Through its 6 Cl, Ag shares edges with 2 Ag and 2 Pd, and corners with 2 Pd. Through its 4 Cl, each Pd shares edges with 2 Ag, and corners with 2 Ag.", "The strongest bonds, judged by their lengths, form layers, and the shortest contact between those is Cl–Cl at 3.42 Å."]}, "run_times": {"relaxation_and_ground_state": ["The learned potential PET-MAD, first guess at the structure, which DFT may not use (12 atoms): 11 s on 4 vCPUs (AMD EPYC).", "r²SCAN+rVV10 single point, 21 runs: from 4 s (12 atoms, 36 k-points, spin-polarised) to 47 s (24 atoms, 48 k-points, spin-polarised, light settings) on 16 vCPUs, summing to 6.3 min.", "r²SCAN+rVV10 relaxation, 7 runs (spin-polarised): from 18 s (12 atoms, 64 k-points, 2 steps) to 4.8 min (24 atoms, 200 k-points, 4 steps) on 16 vCPUs, summing to 12 min.", "r²SCAN+rVV10 single point with band energies, 2 runs (24 atoms, 200 k-points, spin-polarised): 62 s (bands at 59 k-points) and 5.5 min (bands at 180 k-points) on 16 vCPUs.", "Together these used 6.6 vCPU-hours."]}}